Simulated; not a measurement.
{"formula": "NiIrO4", "space_group": "Cmmm", "property": "electric field gradients and quadrupole couplings", "method": {"name": "r²SCAN+U (U = 2.4 eV on Ni)", "program": "our DFT code", "known_error": "These runs use our DFT code's usual PAW data, as the ground state did."}, "notes": ["The gradients are for atoms at rest. Vzz is the tensor's principal value of largest size. A coupling is the size of eQVzz/h, for the isotope's tabulated quadrupole moment Q (Stone, IAEA, INDC(NDS)-0833, 2021). A site's number counts its element's sites in the structure's order.", "Spin–orbit coupling is left out, which can move the gradients at and beside Ir. In our tests it moved some heavy elements' by next to nothing, and Bi's in Bi₂Se₃ by over half.", "The gradients are those of the magnetic state, whose order, uneven filling of the orbitals or slight distortion can give a site a gradient or an asymmetry that the structure's symmetry forbids. Where it makes a site's atoms differ, the largest is given. An NQR line leaves out the hyperfine field of that order, which would split it.", "The gradient at Ir depends on how its open d shell is filled, which spin–orbit coupling, left out here, can change. In our tests on four salts of Fe with nearly degenerate d orbitals, the splittings were mostly 1.6 to 3 times too large.", "The remaining notes are on the crystal's structure and ground state.", "r²SCAN+U can choose the wrong magnetic order, or give one to a crystal that really has none."], "caution": "Some of these results are doubtful; see the notes after them.", "values": {"sites": {"Ni": {"Vzz_1e21_V_per_m2": 0.49, "asymmetry": 0.57, "isotope": "61Ni", "quadrupole_coupling_size_MHz": 1.93, "highest_NQR_line_MHz": 1.02}, "Ir": {"Vzz_1e21_V_per_m2": 29.0, "asymmetry": 0.94, "Vzz_axis": "along b", "isotope": "191Ir", "quadrupole_coupling_size_MHz": 572, "highest_NQR_line_MHz": 325}, "O1": {"Vzz_1e21_V_per_m2": -2.34, "asymmetry": 0.16, "isotope": "17O", "quadrupole_coupling_size_MHz": 1.45, "highest_NQR_line_MHz": 0.431}, "O2": {"Vzz_1e21_V_per_m2": -8.09, "asymmetry": 0.53, "isotope": "17O", "quadrupole_coupling_size_MHz": 5.01, "highest_NQR_line_MHz": 1.43}}}, "structure": {"cell": {"a": 6.235, "b": 6.466, "c": 3.083}, "sites": [["Ni", "2a", 0, 0, 0], ["Ir", "2c", 0.5, 0, 0.5], ["O", "4h", 0.2052, 0, 0.5], ["O", "4i", 0, 0.3093, 0]], "relaxed_in": "r²SCAN+U (U = 2.4 eV on Ni)", "starting_structure": "a calculated one, made by putting other elements into a structure from the Materials Project or the Crystallography Open Database and relaxing it with the learned potential PET-OMat"}, "ground_state": {"method": "r²SCAN+U", "program": "our DFT code", "energy_above_hull_meV_per_atom": 0, "magnetic_order": "antiferromagnetic"}, "notes_on_the_results": {"notes": ["By Löwdin's projections in our DFT code, Ir's d orbitals hold 6.66 electrons, and dxy + dx²−y² − (dxz + dyz)/2 − dz² is −0.18, with z along the axis of Vzz. These counts move charge from anions to cations, so they compare only between sites with like neighbours, and to about 0.03 electron. A positive imbalance makes Vzz more positive, but uneven p orbitals, which aren't counted, often outweigh it.", "The gradient at Ir is less sure than the known error says.", "The gradient at Ni is less sure than the known error says. In our repeats of gradients over 0.3 × 10²¹ V/m² that passed our other checks, our DFT code's and VASP's sizes differed by over a quarter at 17 of 48 sites of Ni, against 4% of the sites of most other elements.", "At Ni, O1 and O2, a coarser mesh of k-points may change the gradient by up to a quarter, or by 0.04 × 10²¹ V/m² where it is small.", "Where the asymmetry is near 1, Vzz's sign and axis say little.", "The remaining notes are on the crystal's structure and ground state.", "The electrons with a U may settle in several states, and this is the lowest that a search found in this cell.", "The crystal comes out as a metal with its U, which suits insulators: a U favours moments, and an order of charges or orbitals that would open a gap can be missed.", "We don't give the band gap with spin–orbit coupling, which is in doubt."]}, "run_times": {"this_property": ["Our DFT code, r²SCAN+U single point with electric field gradients (12 atoms, 1,470 k-points, spin-polarised): 51 s on 16 vCPUs (Intel Xeon).", "Our DFT code, r²SCAN+U single point with electric field gradients on a coarser k-mesh as a check (12 atoms, 720 k-points, spin-polarised): 86 s on 4 vCPUs (Intel Xeon).", "Our DFT code, r²SCAN+U single point (12 atoms, 720 k-points, spin-polarised): 43 s on 16 vCPUs (AMD EPYC).", "Together these used 31 vCPU-minutes."]}}